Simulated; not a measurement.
{"formula": "Sr4SbPO", "space_group": "I4mm", "property": "band gap under pressure", "method": {"name": "r²SCAN+rVV10, from cells of slightly less and more volume with the shape and atoms relaxed, at 0 K", "program": "dft", "known_error": "In our tests of r²SCAN on nine mostly stiff crystals without moments, the gap's dE/d ln V was on average 1.0 eV from the measured one and its dE/dP 7 meV per GPa, though a soft crystal's error per GPa can be many times that."}, "notes": ["The slopes leave out spin–orbit coupling, which can change them.", "The remaining notes are on the crystal's structure and ground state.", "The gap in r²SCAN+rVV10 is typically 20 to 30% too narrow, by our tests.", "With spin–orbit coupling a gap in r²SCAN+rVV10 is usually too narrow, so it needn't be nearer the real one than the gap without."], "structure": {"cell": {"a": 4.847, "c": 16.954}, "sites": [["Sr", "2a", 0, 0, 0], ["Sr", "2a", 0, 0, 0.3536], ["Sr", "4b", 0, 0.5, 0.1599], ["Sb", "2a", 0, 0, 0.8045], ["P", "2a", 0, 0, 0.5336], ["O", "2a", 0, 0, 0.1452]], "relaxed_in": "r²SCAN+rVV10", "starting_structure": "a calculated one from the Open Quantum Materials Database"}, "values": {"gap_slope_with_pressure_meV_per_GPa": -28.9, "gap_slope_with_log_volume_eV": 1.38, "least_direct_gap_slope_with_log_volume_eV": 1.52, "hydrostatic_bulk_modulus_GPa": 47.9}, "ground_state": {"method": "r²SCAN+rVV10", "program": "dft", "energy_above_hull_meV_per_atom": 2, "band_gap_eV": 1.49, "band_gap_with_spin_orbit_eV": 1.36, "magnetic_order": "none"}, "notes_on_the_results": {"notes": ["With 2% less and more volume (steps of 0.02 in ln V), and the shape and atoms relaxed, the pressure changes by +1.00 and −0.92 GPa, which is a bulk modulus of 47.9 GPa. Each 1% of volume changes a by 0.30% and c by 0.39%.", "The r²SCAN+rVV10 gap changes by −29 meV when squeezed and by +27 meV when stretched, so dE/d ln V is 1.38 eV and dE/dP is −28.9 meV per GPa.", "The least direct gap changes by −31 meV when squeezed and by +30 meV when stretched, so its dE/d ln V is 1.52 eV and its dE/dP is −31.8 meV per GPa."]}, "run_times": {"this_property": ["r²SCAN+rVV10 relaxation in a fixed cell, 5 runs (7 atoms, 243 k-points): from 8 s (2 steps) to 17 s (4 steps) on 16 vCPUs (AMD EPYC), summing to 58 s.", "r²SCAN+rVV10 single point with band energies, 3 runs (7 atoms, 75 k-points, bands at 30 k-points): 9 to 11 s each on 4 vCPUs (AMD EPYC), summing to 29 s.", "Together these used 17 vCPU-minutes."]}}